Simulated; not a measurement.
{"formula": "NaGaBr4", "space_group": "Pnma", "property": "electronic permittivity and Born charges", "method": {"name": "HSE06 perturbation theory, with the ions held, on the structure from r²SCAN+rVV10", "program": "dft", "known_error": "In our tests of HSE06 on 19 crystals without moments, the electronic permittivity was typically 2% from the measured one, and at worst 35% too low."}, "notes": ["The indices and the reflectance, at normal incidence, hold well below the gap and above the vibrations, and the polarisability is by Clausius and Mossotti's relation. A single permittivity is a mean over directions, and the single index and the reflectance follow from the mean electronic permittivity. The principal indices are listed lowest first, and the birefringence is their spread.", "Tensors have x along a and y in the plane of a and b, and a Born tensor is that of the atom at its site's listed position, with a row for each direction of the field. An element's sites are numbered in the structure's order.", "The structure's stability wasn't tested in HSE06.", "The remaining notes are on the crystal's structure and ground state.", "The gap of a halide in r²SCAN+rVV10 is typically 25 to 35% too narrow, by our tests."], "caution": "Some of these results are doubtful; see the notes after them.", "values": {"electronic_permittivity": 2.94, "refractive_index": 1.72, "principal_refractive_indices": [1.705, 1.719, 1.721], "birefringence": 0.016, "reflectance_below_the_gap": 0.069, "electronic_polarisability_Å3_per_formula_unit": 17.4, "electronic_permittivity_tensor": [[2.96, 0, 0], [0, 2.96, 0], [0, 0, 2.91]], "born_charges_e": [{"site": "Na", "mean": 1.17, "tensor": [[1.28, 0, 0.11], [0, 1.14, 0], [0.03, 0, 1.1]]}, {"site": "Ga", "mean": 2.38, "tensor": [[2.42, 0, -0.04], [0, 2.44, 0], [0.02, 0, 2.28]]}, {"site": "Br1", "mean": -0.8, "tensor": [[-1.15, 0, -0.27], [0, -0.41, 0], [-0.31, 0, -0.85]]}, {"site": "Br2", "mean": -0.88, "tensor": [[-0.79, 0, -0.14], [0, -0.63, 0], [-0.22, 0, -1.23]]}, {"site": "Br3", "mean": -0.93, "tensor": [[-0.88, 0.3, 0.17], [0.42, -1.27, 0], [0.2, 0, -0.65]]}]}, "structure": {"cell": {"a": 13.708, "b": 7.376, "c": 7.336}, "sites": [["Na", "4c", 0.153, 0.25, 0.0503], ["Ga", "4c", 0.3992, 0.25, 0.2972], ["Br", "4c", 0.037, 0.25, 0.3854], ["Br", "4c", 0.4476, 0.25, 0.6034], ["Br", "8d", 0.2008, 0.4987, 0.7346]], "relaxed_in": "r²SCAN+rVV10", "starting_structure": "a calculated one from the Materials Project"}, "ground_state": {"method": "r²SCAN+rVV10", "program": "dft", "energy_above_hull_meV_per_atom": 0, "magnetic_order": "none"}, "notes_on_the_results": {"notes": ["Those differ slightly, which adds to the error of any difference between the runs, and can by itself fail a check.", "The field's k-mesh was a little too coarse. So HSE06's response is corrected by two thirds of the change that r²SCAN shows from that mesh to a converged one, since HSE06's electronic permittivity changed by about that share in our tests. Uncorrected, the mean electronic permittivity is 2.91."]}, "run_times": {"this_property": ["HSE06 single point (24 atoms, 4 k-points): 23 s on 16 vCPUs (AMD EPYC).", "HSE06 DFPT permittivity and Born charges with their ground state (24 atoms, 4 k-points): 13 min on 32 vCPUs (AMD EPYC).", "r²SCAN DFPT permittivity and Born charges with their ground state (24 atoms, 4 k-points): 80 s on 16 vCPUs (AMD EPYC).", "r²SCAN DFPT permittivity and Born charges with their ground state (24 atoms, 18 k-points, further k-points of its own for the field's response): 37 s on 16 vCPUs (AMD EPYC).", "Together these used 7.4 vCPU-hours."]}}